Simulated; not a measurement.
{"series": "Guests put into the same voids of amorphous W₂C, in which only the guest changes", "guest": "Au", "host": "amorphous W₂C", "what": "One extra Au atom, put in turn into each cell's roomiest void and the roomiest that lies 4.5 Å or more from that, and the lowest way that was found out of the place in which it comes to rest. That can be the site of a host atom, which it has pushed away. These are single hops, often uphill or with neighbours moving too, and not a path across the film.", "method": "Plane-wave PAW DFT in our DFT code, in neutral cells at the host's own lattice, with a Gaussian smearing of 0.1 eV and no vibrational terms. r²SCAN relaxed the atoms to about 0.025 eV/Å, and ran climbing-image elastic bands to 0.06, at the one k-point (¼, ¼, ¼) and without the program's default test that a top has only one unstable direction. Its energies are single points with a search for lower electronic states, on a shifted 2×2×2 mesh, with a smooth cutoff centred on 510 eV, and are extrapolated to no smearing. PBEsol and RPBE have the same structures, scaled to the host's volume in that functional, with no relaxation or search of their own, so a very low barrier can come out negative. They start from r²SCAN's state, or for a foreign guest from V to Ni afresh, with a moment on it.", "search": "The learned potential PET-MAD-S 1.6 let the guest fall, up to six times, to any lower state that it found within 2 Å or behind a barrier under 0.3 eV. It then pulled it in up to 16 directions until it rested in a well 2 Å or more away, and relaxed up to six of those paths. r²SCAN ran up to four of the lowest. From r²SCAN's start, another learned potential then made bands to up to 32 points around the guest, and r²SCAN ran up to three of the lowest. Where r²SCAN met a lower start, both searches proposed again from there, for up to six rounds in all. r²SCAN's lowest band from the last start that moves the guest 1.8 Å or more is given, with any that ends in a well preferred. In 3 of the voids a like guest's result pointed to a much lower path or site, so its path, or its whole structure with this guest in its place, was tried too, with more rounds from any lower start. ", "definitions": "The solution energy is the cell's with the guest, less the host's and that of an atom of the guest's element. Where the host relaxed to a lower state once the guest was taken out, that state is the reference (host_settled_by_eV). The barrier is the path's top over its start, and the top over the element is the sum of those two. Any settling of the glass along the path counts in its top and end. Where the guest's resting place includes the chief moves of a still lower state, which the same cell reached once a guest was taken out in another run, that one is the reference (host_settled_in_another_run_by_eV). An element's reference is its crystal, relaxed in each functional: face-centred cubic Au. A rate is (kT/h) exp(−barrier/kT), with that prefactor assumed, for a guest that is already at the start. It ignores the hop back, and so is no rate of diffusion. Neighbours lie within 0.45 Å of the sum of the two covalent radii. Charges and volumes are Bader's, and are null where the program warned of unstable basins at or beside the guest, and for Be, whose charges proved erratic. Moments are Hirshfeld's, and in a host that is otherwise no magnet a small one on the cell alone may be an artefact. atoms_near lists those within 3.6 Å of the guest, by their x, y and z from it in Å. band is at the one k-point, and gives each image's distance of the guest from its start in Å, and its energy in eV. Of the other bands, an unfinished one was usually stopped as too high, so its top is no saddle, and one to no well ends under 0.05 eV below its top. band's_warnings are the program's own codes. estimated_change_at_a_relaxed_volume_eV comes from the pressures and the bulk modulus, and isn't included in any value.", "lab_check": "This missed its check. It rests on three loose measurements of Cu's activation energy, with a mark of 25% on average. The last probably includes the energy of solution, and our mean top over the element is 58% under it. We found no value that we could use for amorphous Ta–N, Ta–Si–N, Ti–Si–N, W–N or a carbide. In 32 scored cases in metallic glasses the same barrier was on average 53% off, and too low in all. So these single hops' barriers and rates shouldn't be taken for those of long-range diffusion. No solution energy was checked.", "known_errors": "Sites differ, so in nitrides and carbides a case's mean solution energy has a standard error of about 0.24 eV (34% of its typical size), and its mean barrier one of 0.23 eV (18%). In other hosts those are 0.16 eV (26%) and 0.18 eV (16%). A missed path leaves a barrier too high, and a missed site leaves a solution energy too high and usually its barrier too low. A settling of the glass that no run exposed counts as binding, and leaves a solution energy too low. The later rounds of the search lowered the first round's top by over 0.1 eV in 161 of 791 voids. In 5% of hops the motion across the top is chiefly the host's, so the barrier of the guest's own step may differ. In 15 cases, a search twice as hard from another seed moved 90 solution energies by a mean of 0.24 eV (31% of their mean size): 22 down and 14 up by over 0.1 eV, and at worst by 2.0. It moved 88 barriers by a mean of 0.29 eV (22% of their mean size): 22 down and 24 up by over 0.1 eV, and at worst by 2.5. It moved those 15 cases' mean barriers by a mean of 0.16 eV (12% of their mean size). Going from the one k-point to the mesh moved 1309 barriers of voids and vacancies by a mean of 0.05 eV (5% of their mean size), and a 3×3×3 mesh then moved 16 voids' barriers by a mean of 0.02 eV (1% of their mean size). VASP's r²SCAN, on the same structures, differed from 23 barriers by a mean of 0.005 eV (0.5% of their mean size). The test of a top's order left 13 voids' barriers unchanged, 12 of them in metallic glasses. Three more, in trial cells of nitrides, gave no comparison, as the repeat found a lower start. No larger cell was tried.", "the_host": {"cells": "3 periodic cells with no surface, chosen from four or five for a low energy and no strong Bragg peak, though so small a cell can be partly ordered or demixed. Learned potentials quenched them from the melt (NEP89, under 1 GPa, at about 200 and 800 K/ps). The learned PET-MAD-S 1.6 annealed each briefly and kept whichever of 510 or more local disturbances, swaps of unlike atoms among them, lowered it, and r²SCAN relaxed it to about zero stress. Such a glass can still settle further, and a deposited film can be more porous, less pure or crystalline.", "atoms_in_a_cell": {"C": 36, "W": 72}, "in_r²SCAN_without_spin": {"density_g_cm3": 16.52, "one_cell's_rough_bulk_modulus_GPa": 310, "states_at_the_Fermi_level_per_eV_and_atom": 0.44, "mean_Bader_charges_e": {"C": -1.6, "W": 0.8}}}, "over_the_voids": {"solution_energy_eV": {"count": 6, "mean": {"r²SCAN": 2.06, "PBEsol": 1.79, "RPBE": 2.04}, "r²SCAN's_range": [0.83, 3.12], "r²SCAN's_standard_error": 0.31, "methods'_agreement_beyond_0.05_eV": {"on_each_member's_sign": {"agree": 6, "disagree": 0}, "on_each_pair's_order": {"agree": 15, "disagree": 0}}}, "barrier_eV": {"count": 6, "mean": {"PBEsol": 2.28, "RPBE": 2.11}, "r²SCAN's_range": [1.26, 3.89], "r²SCAN's_standard_error": 0.45, "methods'_agreement_beyond_0.05_eV": {"on_each_member's_sign": {"agree": 6, "disagree": 0}, "on_each_pair's_order": {"agree": 13, "disagree": 0, "too_close_to_tell": 2}}}, "top_over_the_element_eV": {"count": 6, "mean": {"r²SCAN": 4.32, "PBEsol": 4.07, "RPBE": 4.15}, "r²SCAN's_range": [3.11], "r²SCAN's_standard_error": 0.39, "methods'_agreement_beyond_0.05_eV": {"on_each_member's_sign": {"agree": 6, "disagree": 0}, "on_each_pair's_order": {"agree": 15, "disagree": 0}}}}, "voids": [{"cell": 1, "doubts": ["Some of these results are doubtful; see the notes after them."], "solution_energy_eV": {"r²SCAN": 3.12, "PBEsol": 2.77, "RPBE": 3.01}, "barrier_eV": {"r²SCAN": 1.26, "PBEsol": 1.3, "RPBE": 1.18}, "top_over_the_element_eV": {"r²SCAN": 4.38, "PBEsol": 4.07, "RPBE": 4.19}, "end_over_start_eV": {"r²SCAN": 0.55, "PBEsol": 0.74, "RPBE": 0.54}, "log10_of_the_hop's_rate_per_s": {"100 °C": {"r²SCAN": -4.1, "PBEsol": -4.6, "RPBE": -3.1, "spread": 1.5}, "400 °C": {"r²SCAN": 3.7, "PBEsol": 3.4, "RPBE": 4.3, "spread": 0.9}}, "host_settled_by_eV": {"r²SCAN": 0.63}, "in_r²SCAN": {"start's_distance_from_the_void_Å": 0.2, "at_the_start": {"neighbours": {"C": {"count": 2, "shortest_Å": 2.33, "mean_Å": 2.44}, "W": {"count": 10, "shortest_Å": 2.54, "mean_Å": 2.8}}, "charge_e": -0.76, "volume_Å³": 16.4, "moment_μB": 0.0}, "host_atoms_displaced_over_1_Å_at_the_start": {"C": 1}, "rise_in_the_cell's_pressure_on_insertion_GPa": 3.3, "estimated_change_at_a_relaxed_volume_eV": {"solution_energy": -0.13, "barrier": -0.02}, "at_the_top": {"neighbours": {"C": {"count": 2, "shortest_Å": 2.08, "mean_Å": 2.15}, "W": {"count": 9, "shortest_Å": 2.71, "mean_Å": 2.98}}, "charge_e": -0.3, "volume_Å³": 17.7, "moment_μB": 0.0, "atoms_near": "C -1.06 1.63 -0.76; C 0.37 -2.11 -0.60; C 0.19 -1.03 2.47; W -0.59 1.04 2.43; W 0.72 1.68 -2.02; W 2.35 -1.41 -0.61; W 2.03 -0.14 2.01; W -0.08 -1.32 -2.63; W -2.89 -0.29 -0.55; C -2.41 -1.38 1.08; C 2.97 0.37 0.21; W -1.64 -2.64 -0.43; W 0.82 -2.90 1.33; W -0.32 3.35 0.19"}, "moving_most_across_the_top": "W, 3.0 Å from the guest", "at_the_end": {"neighbours": {"C": {"count": 2, "shortest_Å": 2.07, "mean_Å": 2.13}, "W": {"count": 8, "shortest_Å": 2.72, "mean_Å": 3.0}}, "charge_e": -0.2, "volume_Å³": 18.0, "moment_μB": 0.0}, "jump_Å": 2.03, "neighbours_left_behind": 6, "other_atoms_that_moved_over_1_Å": ["W 2.8"], "band": [[0.0, 0.0], [0.2, 0.15], [0.5, 0.23], [0.7, 0.25], [1.1, 0.46], [1.5, 0.58], [1.8, 1.06], [2.0, 1.32], [2.0, 0.97], [2.0, 0.62]], "other_bands'_tops_eV": ["1.36", "1.30 (to no well)", "1.99 (unfinished)", "2.24 (unfinished)", "2.26 (unfinished)", "2.30 (unfinished)"], "moved_with_spin": false, "rise_in_the_cell's_pressure_from_start_to_top_GPa": 0.18}, "notes_on_the_results": {"doubts": ["The host settled by 0.6 eV around this guest, so its cell is no longer quite the one that other guests met."]}}, {"cell": 1, "solution_energy_eV": {"r²SCAN": 2.57, "PBEsol": 2.16, "RPBE": 2.5}, "barrier_eV": {"PBEsol": 3.13, "RPBE": 3.09}, "top_over_the_element_eV": {"PBEsol": 5.29, "RPBE": 5.59}, "end_over_start_eV": {"PBEsol": 2.09, "RPBE": 2.0}, "log10_of_the_hop's_rate_per_s": {"100 °C": {"r²SCAN": -32.0, "PBEsol": -29.4, "RPBE": -28.8, "spread": 3.2}, "400 °C": {"r²SCAN": -11.7, "PBEsol": -10.3, "RPBE": -10.0, "spread": 1.7}}, "host_settled_in_another_run_by_eV": {"r²SCAN": 0.73}, "in_r²SCAN": {"start's_distance_from_the_void_Å": 1.8, "at_the_start": {"neighbours": {"C": {"count": 1, "shortest_Å": 2.16, "mean_Å": 2.16}, "W": {"count": 8, "shortest_Å": 2.59, "mean_Å": 2.76}}, "charge_e": -0.69, "volume_Å³": 17.7, "moment_μB": 0.0, "atoms_near": "C 1.81 0.46 1.08; W 2.36 -1.02 -0.34; W -2.18 -0.14 -1.47; W -0.63 2.14 -1.47; W -2.00 1.30 1.21; W 0.99 -0.20 -2.56; W -1.11 -2.35 0.98; C 0.97 -2.63 0.51; W 0.75 2.04 1.95; C -1.84 -0.47 2.23; C -0.71 2.90 0.46; W 0.04 -2.75 -1.36; C -0.93 0.47 -3.20"}, "host_atoms_displaced_over_1_Å_at_the_start": {"C": 1, "W": 1}, "rise_in_the_cell's_pressure_on_insertion_GPa": 2.94, "estimated_change_at_a_relaxed_volume_eV": {"solution_energy": -0.13, "barrier": 0.01}, "at_the_top": {"neighbours": {"C": {"count": 2, "shortest_Å": 2.07, "mean_Å": 2.08}, "W": {"count": 9, "shortest_Å": 2.64, "mean_Å": 2.86}}, "charge_e": -0.42, "volume_Å³": 16.6, "moment_μB": 0.0}, "moving_most_across_the_top": "W, 2.8 Å from the guest", "at_the_end": {"neighbours": {"C": {"count": 2, "shortest_Å": 2.04, "mean_Å": 2.08}, "W": {"count": 7, "shortest_Å": 2.69, "mean_Å": 2.83}}, "charge_e": -0.23, "volume_Å³": 16.6, "moment_μB": 0.0}, "jump_Å": 3.13, "neighbours_left_behind": 6, "other_atoms_that_moved_over_1_Å": ["W 2.3", "W 1.9"], "band": [[0.0, 0.0], [0.9, 1.49], [1.4, 0.44], [1.6, 1.11], [1.7, 1.52], [1.6, 1.12], [1.5, 1.37], [1.7, 1.74], [2.1, 2.09], [2.8, 3.33], [3.1, 2.25]], "other_bands'_tops_eV": ["2.87 (to no well)", "4.67 (unfinished)", "5.09 (unfinished)"], "moved_with_spin": false, "rise_in_the_cell's_pressure_from_start_to_top_GPa": -0.11}}, {"cell": 2, "solution_energy_eV": {"r²SCAN": 1.92, "PBEsol": 1.64, "RPBE": 1.94}, "barrier_eV": {"r²SCAN": 2.12, "PBEsol": 2.12, "RPBE": 2.06}, "top_over_the_element_eV": {"r²SCAN": 4.04, "PBEsol": 3.75, "RPBE": 4.0}, "end_over_start_eV": {"r²SCAN": 1.74, "PBEsol": 1.68, "RPBE": 1.65}, "log10_of_the_hop's_rate_per_s": {"100 °C": {"r²SCAN": -15.8, "PBEsol": -15.7, "RPBE": -15.0, "spread": 0.8}, "400 °C": {"r²SCAN": -2.7, "PBEsol": -2.7, "RPBE": -2.3, "spread": 0.4}}, "in_r²SCAN": {"start's_distance_from_the_void_Å": 1.1, "at_the_start": {"neighbours": {"C": {"count": 2, "shortest_Å": 2.12, "mean_Å": 2.24}, "W": {"count": 9, "shortest_Å": 2.62, "mean_Å": 2.9}}, "charge_e": -0.58, "volume_Å³": 17.2, "moment_μB": 0.0}, "host_atoms_displaced_over_1_Å_at_the_start": {"C": 1, "W": 1}, "rise_in_the_cell's_pressure_on_insertion_GPa": 3.08, "estimated_change_at_a_relaxed_volume_eV": {"solution_energy": -0.13, "barrier": -0.05}, "at_the_top": {"neighbours": {"C": {"count": 2, "shortest_Å": 2.08, "mean_Å": 2.19}, "W": {"count": 10, "shortest_Å": 2.61, "mean_Å": 2.92}}, "charge_e": -0.53, "volume_Å³": 17.2, "moment_μB": 0.0}, "moving_most_across_the_top": "the guest", "at_the_end": {"neighbours": {"C": {"count": 2, "shortest_Å": 2.1, "mean_Å": 2.33}, "W": {"count": 9, "shortest_Å": 2.63, "mean_Å": 2.84}}, "charge_e": -0.64, "volume_Å³": 16.9, "moment_μB": 0.0}, "jump_Å": 2.87, "neighbours_left_behind": 6, "other_atoms_that_moved_over_1_Å": ["W 2.1", "W 1.8", "W 1.6"], "band": [[0.0, 0.0], [0.2, 0.56], [0.6, 1.09], [0.8, 1.19], [1.0, 1.85], [1.3, 1.99], [1.6, 1.78], [1.8, 1.58], [2.1, 1.64], [2.9, 1.47], [2.9, 1.58]], "band's_warnings": ["neb_end_point"], "other_bands'_tops_eV": ["2.77", "4.15", "4.19", "4.37 (unfinished)", "4.87 (unfinished)", "4.93 (unfinished)"], "moved_with_spin": false, "rise_in_the_cell's_pressure_from_start_to_top_GPa": 0.51}}, {"cell": 2, "solution_energy_eV": {"r²SCAN": 0.83, "PBEsol": 0.5, "RPBE": 0.86}, "barrier_eV": {"r²SCAN": 3.89, "PBEsol": 4.31, "RPBE": 3.7}, "top_over_the_element_eV": {"r²SCAN": 4.72, "PBEsol": 4.82, "RPBE": 4.57}, "end_over_start_eV": {"r²SCAN": 2.74, "PBEsol": 2.9, "RPBE": 2.64}, "log10_of_the_hop's_rate_per_s": {"100 °C": {"r²SCAN": -39.7, "PBEsol": -45.4, "RPBE": -37.1, "spread": 8.3}, "400 °C": {"r²SCAN": -16.0, "PBEsol": -19.2, "RPBE": -14.6, "spread": 4.6}}, "in_r²SCAN": {"start's_distance_from_the_void_Å": 1.0, "at_the_start": {"neighbours": {"W": {"count": 10, "shortest_Å": 2.69, "mean_Å": 2.82}}, "charge_e": -1.04, "volume_Å³": 18.7, "moment_μB": 0.0, "atoms_near": "W -2.49 0.71 -0.71; C -2.02 1.25 1.29; W 1.03 1.31 2.12; W 1.78 -1.32 -1.56; W 1.24 -2.02 1.35; W 2.39 1.27 -0.44; W -1.00 -0.87 -2.44; W -1.99 -0.85 1.81; W 0.04 1.90 -2.30; W -0.54 -2.86 -0.79; W -0.99 2.89 0.35; C 1.24 2.79 0.63; C -0.84 -2.69 1.36; C 0.72 0.03 -3.06; C 1.93 -0.79 2.86"}, "host_atoms_displaced_over_1_Å_at_the_start": {"C": 5, "W": 1}, "rise_in_the_cell's_pressure_on_insertion_GPa": 2.84, "estimated_change_at_a_relaxed_volume_eV": {"solution_energy": -0.11, "barrier": -0.43}, "at_the_top": {"neighbours": {"C": {"count": 2, "shortest_Å": 2.36, "mean_Å": 2.38}, "W": {"count": 9, "shortest_Å": 2.6, "mean_Å": 2.95}}, "charge_e": -0.59, "volume_Å³": 19.2, "moment_μB": 0.0}, "moving_most_across_the_top": "W, 2.6 Å from the guest", "at_the_end": {"neighbours": {"C": {"count": 1, "shortest_Å": 2.22, "mean_Å": 2.22}, "W": {"count": 11, "shortest_Å": 2.6, "mean_Å": 2.95}}, "charge_e": -0.82, "volume_Å³": 19.1, "moment_μB": 0.0}, "jump_Å": 2.42, "neighbours_left_behind": 6, "other_atoms_that_moved_over_1_Å": ["C 2.7", "W 2.2", "C 1.2"], "band": [[0.0, 0.0], [0.0, 0.0], [0.2, 0.77], [0.3, 1.71], [1.4, 2.94], [1.5, 3.63], [1.6, 3.92], [2.0, 3.68], [2.1, 3.87], [2.3, 3.41], [2.4, 2.74]], "other_bands'_tops_eV": ["3.69 (to no well)", "5.30 (unfinished)", "5.35 (unfinished)", "6.58 (unfinished)"], "moved_with_spin": false, "rise_in_the_cell's_pressure_from_start_to_top_GPa": 3.48}}, {"cell": 3, "solution_energy_eV": {"r²SCAN": 1.84, "PBEsol": 1.57, "RPBE": 1.78}, "barrier_eV": {"r²SCAN": 1.28, "PBEsol": 1.43, "RPBE": 1.21}, "top_over_the_element_eV": {"r²SCAN": 3.11, "PBEsol": 3.0, "RPBE": 2.99}, "end_over_start_eV": {"r²SCAN": 0.93, "PBEsol": 1.14, "RPBE": 0.89}, "log10_of_the_hop's_rate_per_s": {"100 °C": {"r²SCAN": -4.4, "PBEsol": -6.4, "RPBE": -3.5, "spread": 2.9}, "400 °C": {"r²SCAN": 3.6, "PBEsol": 2.5, "RPBE": 4.1, "spread": 1.6}}, "in_r²SCAN": {"start's_distance_from_the_void_Å": 0.2, "at_the_start": {"neighbours": {"C": {"count": 2, "shortest_Å": 2.17, "mean_Å": 2.19}, "W": {"count": 9, "shortest_Å": 2.61, "mean_Å": 2.87}}, "charge_e": -0.62, "volume_Å³": 17.0, "moment_μB": 0.0, "atoms_near": "C 0.87 0.59 -1.90; C 1.29 0.97 1.51; W 0.44 -1.57 -2.04; W 0.13 -0.99 2.43; W -2.09 0.63 1.45; W -1.32 1.02 -2.09; W 2.52 -0.71 0.84; W -1.56 -2.26 0.47; C -1.70 2.36 0.37; W 0.07 2.67 1.41; C -1.59 -2.13 -1.54; W 1.10 2.65 -1.74; W 2.94 0.18 -1.72"}, "host_atoms_displaced_over_1_Å_at_the_start": {}, "rise_in_the_cell's_pressure_on_insertion_GPa": 3.83, "estimated_change_at_a_relaxed_volume_eV": {"solution_energy": -0.2, "barrier": -0.15}, "at_the_top": {"neighbours": {"C": {"count": 1, "shortest_Å": 2.56, "mean_Å": 2.56}, "W": {"count": 10, "shortest_Å": 2.49, "mean_Å": 2.94}}, "charge_e": -0.74, "volume_Å³": 18.5, "moment_μB": 0.0, "atoms_near": "W -1.51 0.82 -1.80; C 1.91 -0.99 1.39; C -0.22 2.38 -0.99; W 0.01 -1.82 1.91; W 1.51 1.20 1.81; W 1.30 -2.20 -0.83; W 1.95 1.91 -0.81; W -2.52 -0.41 1.50; W -1.98 -2.24 -0.44; C -2.99 -0.37 -0.58; C 2.87 -0.04 -1.20; W 1.68 0.00 -2.83; W -0.60 -1.67 -2.90; W -0.80 0.83 3.21; C -0.35 0.36 -3.48; C -0.37 -3.26 -1.26; C 0.03 2.67 2.31"}, "moving_most_across_the_top": "the guest", "at_the_end": {"neighbours": {"W": {"count": 9, "shortest_Å": 2.51, "mean_Å": 2.84}}, "charge_e": -0.77, "volume_Å³": 18.6, "moment_μB": 0.0}, "jump_Å": 2.59, "neighbours_left_behind": 7, "other_atoms_that_moved_over_1_Å": ["W 1.3", "W 1.2", "C 1.2"], "band": [[0.0, 0.0], [0.1, 0.99], [0.1, 0.47], [0.0, 0.51], [0.2, 0.98], [0.2, 1.04], [0.5, 0.86], [1.4, 1.21], [2.2, 1.4], [2.5, 1.33], [2.6, 1.0]], "other_bands'_tops_eV": ["2.33", "2.35", "2.38", "2.53 (unfinished)", "2.81 (unfinished)", "3.08 (unfinished)"], "moved_with_spin": false, "rise_in_the_cell's_pressure_from_start_to_top_GPa": 1.24}}, {"cell": 3, "solution_energy_eV": {"r²SCAN": 2.1, "PBEsol": 2.07, "RPBE": 2.13}, "barrier_eV": {"r²SCAN": 1.65, "PBEsol": 1.4, "RPBE": 1.43}, "top_over_the_element_eV": {"r²SCAN": 3.75, "PBEsol": 3.46, "RPBE": 3.56}, "end_over_start_eV": {"r²SCAN": 0.97, "PBEsol": 0.83, "RPBE": 0.78}, "log10_of_the_hop's_rate_per_s": {"100 °C": {"r²SCAN": -9.3, "PBEsol": -6.0, "RPBE": -6.4, "spread": 3.3}, "400 °C": {"r²SCAN": 0.8, "PBEsol": 2.7, "RPBE": 2.4, "spread": 1.9}}, "in_r²SCAN": {"start's_distance_from_the_void_Å": 1.3, "at_the_start": {"neighbours": {"W": {"count": 11, "shortest_Å": 2.58, "mean_Å": 2.88}}, "charge_e": -1.0, "volume_Å³": 18.3, "moment_μB": 0.0, "atoms_near": "W -1.41 0.93 -1.95; W 1.38 -2.18 0.20; W -0.10 1.87 1.93; W -0.71 -1.64 2.01; C 1.87 1.63 1.17; W -2.56 0.91 0.68; W 1.31 2.40 -0.71; W 1.68 0.27 -2.27; W 1.74 -0.17 2.47; C 1.63 -1.79 -1.83; W -0.42 -1.82 -2.43; C -2.76 -1.16 1.23; W -2.63 -1.83 -0.72; W 3.29 0.36 0.31"}, "host_atoms_displaced_over_1_Å_at_the_start": {"C": 1, "W": 3}, "rise_in_the_cell's_pressure_on_insertion_GPa": 4.05, "estimated_change_at_a_relaxed_volume_eV": {"solution_energy": -0.23, "barrier": 0.01}, "at_the_top": {"neighbours": {"C": {"count": 2, "shortest_Å": 2.3, "mean_Å": 2.33}, "W": {"count": 10, "shortest_Å": 2.69, "mean_Å": 2.94}}, "charge_e": -0.48, "volume_Å³": 17.6, "moment_μB": 0.0}, "moving_most_across_the_top": "W, 2.9 Å from the guest", "at_the_end": {"neighbours": {"C": {"count": 2, "shortest_Å": 2.27, "mean_Å": 2.31}, "W": {"count": 10, "shortest_Å": 2.69, "mean_Å": 2.97}}, "charge_e": -0.41, "volume_Å³": 17.8, "moment_μB": 0.0}, "jump_Å": 2.38, "neighbours_left_behind": 5, "other_atoms_that_moved_over_1_Å": ["W 2.8", "C 1.9", "W 1.6", "C 1.4"], "band": [[0.0, 0.0], [1.0, 1.15], [1.4, 1.13], [1.4, 0.65], [1.8, 1.33], [2.3], [2.4, 1.27]], "band's_warnings": ["neb_end_point"], "other_bands'_tops_eV": ["4.59 (unfinished)", "5.50 (unfinished)", "5.16 (unfinished)"], "moved_with_spin": false, "rise_in_the_cell's_pressure_from_start_to_top_GPa": -0.08}}], "run_times": ["a search for paths on the learned potential PET-MAD-S 1.6 (109 atoms): 6,599 s on 16 vCPUs (AMD EPYC).", "r²SCAN relaxations and elastic bands in our DFT code, for a guest in a void, 20 runs (109 atoms): 33 to 202 s each on one H100.", "searches for saddles and their ends with a learned potential, and not DFT, 8 runs (109 atoms): 45 to 141 s each on one shared H100.", "a search for paths on the learned potential PET-MAD-S 1.6, 3 runs (109 atoms): 1,303 to 2,286 s each on 4 vCPUs (AMD EPYC, Intel Xeon).", "searches for lower electronic states, and single points in r²SCAN, PBEsol and RPBE, in our DFT code, 7 runs (108 to 109 atoms): 37 to 118 s each on one H100.", "r²SCAN relaxation of an element's crystal in our DFT code (1 atoms): 7 s on 8 vCPUs (AMD EPYC).", "PBEsol relaxation of an element's crystal in our DFT code (1 atoms): 7 s on 8 vCPUs (AMD EPYC).", "RPBE relaxation of an element's crystal in our DFT code (1 atoms): 7 s on 8 vCPUs (AMD EPYC).", "searches for lower electronic states, and single points in r²SCAN, PBEsol and RPBE, in our DFT code, 3 runs (108 atoms): 27 to 38 s each on one H200."]}